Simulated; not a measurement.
{"formula": "LaNi3Ga2", "space_group": "P6/mmm", "property": "Bader charges", "method": {"name": "r²SCAN, with Bader's analysis of the density", "program": "our DFT code", "known_error": "In our tests on over 100 crystals, our DFT code's and VASP's mean charges of an element differed by 0.01 e in the median, and by about 0.3 e at most, in perchlorates, where our DFT code's match a calculation with all the electrons."}, "notes": ["A Bader charge is not an oxidation state: in a salt it's usually smaller, and in an alloy it also counts how the atoms share the space.", "Our own script averages the atoms' charges, and gives any maximum of the density on a bond between two like atoms of a non-metal or metalloid to those atoms.", "Electrons between the atoms, as in an electride, count as an atom's unless the density has a maximum there."], "caution": "The crystal's structure or ground state is in some doubt; see the notes after the results.", "values": {"mean_charges_e": {"La": 1.45, "Ni": -0.48, "Ga": 0.0}, "mean_basin_volumes_Å3": {"La": 20.8, "Ni": 14.8, "Ga": 14.1}}, "structure": {"cell": {"a": 5.34, "c": 3.783}, "sites": [["La", "1a", 0, 0, 0], ["Ni", "3g", 0.5, 0, 0.5], ["Ga", "2c", "1/3", "2/3", 0]], "relaxed_in": "r²SCAN", "starting_structure": "a calculated one from the Open Quantum Materials Database"}, "ground_state": {"method": "r²SCAN", "program": "our DFT code", "energy_above_hull_meV_per_atom": 13, "magnetic_order": "none"}, "notes_on_the_results": {"notes": ["The remaining notes are on the crystal's structure and ground state.", "Another structure of this formula, one built by analogy with a form of TbNi₃Ga₂, in space group P6/mmm too but with its atoms arranged differently, lies 6 meV per atom below the crystal."]}, "run_times": {"this_property": ["Our DFT code, r²SCAN single point with Bader charges (6 atoms, 1,053 k-points): 29 s on 4 vCPUs (Intel Xeon)."]}}